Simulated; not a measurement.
{"formula": "Li2AgUSe4", "space_group": "P2/m", "property": "band gap", "method": {"name": "HSE06, without phonons or spin–orbit coupling", "program": "dft", "known_error": "In our tests HSE06 left no gap in two magnets that are measured to have one of about 1 eV or more."}, "notes": ["The calculation keeps the crystal's symmetry, so it could miss a gap that needs orbitals or charges to order, or atoms to pair.", "The remaining notes are on the crystal's structure and ground state.", "A partly filled 5f shell has several states in r²SCAN, and a calculation can end in one that is up to 0.1 eV per atom above the lowest, with another gap and another ranking of the magnetic orders.", "The ground state's moments on uranium are the spins alone, without the orbital moments that spin–orbit coupling brings. The real moments on uranium, and their order, may be quite different, or they may vanish.", "r²SCAN puts the filled 5f levels of uranium too high and the empty ones too low, which can close a gap.", "r²SCAN can give a metal moments that are too large, or that the real one lacks, and can choose the wrong order."], "caution": "The crystal's structure or ground state is in some doubt; see the notes after the results.", "structure": {"cell": {"a": 6.576, "b": 4.106, "c": 6.86, "beta": 107.55}, "sites": [["Li", "1a", 0, 0, 0], ["Li", "1e", 0.5, 0.5, 0], ["Ag", "1f", 0, 0.5, 0.5], ["U", "1g", 0.5, 0, 0.5], ["Se", "2m", 0.2586, 0, 0.7581], ["Se", "2n", 0.2531, 0.5, 0.2519]], "relaxed_in": "r²SCAN", "starting_structure": "a calculated one from the Alexandria database"}, "values": {"band_gap_eV": 0.0}, "ground_state": {"method": "r²SCAN", "program": "dft", "energy_above_hull_meV_per_atom": 35, "band_gap_eV": 0.0, "band_gap_with_spin_orbit_eV": 0.0, "magnetic_order": "antiferromagnetic", "kind_of_order_is_decided_in_this_method": false}, "notes_on_the_results": {"notes": ["The remaining notes are on the crystal's structure and ground state.", "The magnetic order is undecided, since the lowest states are too close to rank with confidence."]}, "run_times": {"this_property": ["HSE06 single point with band energies (16 atoms, 40 k-points, bands at 8 k-points, spin-polarised): 32 min on 16 vCPUs (Intel Xeon).", "HSE06 single point with band energies (16 atoms, 40 k-points, bands at 8 k-points, spin-polarised): 18 min on 32 vCPUs (Intel Xeon).", "PBEsol+U single point, 3 runs (16 atoms, 8 k-points, spin-polarised): 23 to 36 s each on 4 vCPUs (Intel Xeon), summing to 85 s.", "PBEsol+U search for the lowest filling of the orbitals (16 atoms, 8 k-points, spin-polarised, light settings): 10 min on 4 vCPUs (Intel Xeon).", "Together these used 19 vCPU-hours."]}}